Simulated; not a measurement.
{"formula": "Rb2SrCeO4", "space_group": "P2/m", "property": "effective masses", "method": {"name": "r²SCAN without spin–orbit coupling or phonons, as the bare bands' conductivity masses, averaged over each edge's carriers at 300 K", "program": "The DFT code and BoltzTraP2 26.3.1"}, "notes": ["A carrier's mass is the harmonic mean over directions.", "The distance to the next band is the least at one k-point, among the states within 0.1 eV of the edge.", "A density-of-states mass gives the effective density of states at 300 K, and can lie under the conductivity mass where a band isn't parabolic.", "Values are capped at 50 mₑ. A heavier mass is only rough, and the interpolation's noise can make it far too light.", "Coordinates of k are in the reciprocal axes of the conventional cell.", "The remaining notes are on the crystal's structure and ground state.", "The gap in r²SCAN is typically 20 to 30% too narrow, by our tests."], "caution": "Some of these results are doubtful; see the notes after them.", "structure": {"cell": {"a": 6.315, "b": 3.662, "c": 6.833, "beta": 108.12}, "sites": [["Rb", "1a", 0, 0, 0], ["Rb", "1e", 0.5, 0.5, 0], ["Sr", "1f", 0, 0.5, 0.5], ["Ce", "1g", 0.5, 0, 0.5], ["O", "2m", 0.2646, 0, 0.6787], ["O", "2n", 0.2931, 0.5, 0.3172]], "relaxed_in": "r²SCAN", "starting_structure": "a calculated one from the Alexandria database"}, "values": {"electron_mass_mₑ": 36, "electron_masses_by_direction_mₑ": {"along b": 14, "at 7° from c": "over 50", "at 7° from the normal to the bc plane": "over 50"}, "electron_density_of_states_mass_mₑ": 22, "effective_density_of_conduction_states_at_300_K_per_cm3": 2.6e+21, "conduction_bottom_at": "zone-boundary point k = (0.5, 0, −0.5)", "distance_to_the_next_conduction_band_eV": 0.04, "hole_mass_mₑ": 2.3, "hole_masses_by_direction_mₑ": {"at 3° from [10−1]": 0.89, "along [101]": 9.6, "along b": 14}, "hole_density_of_states_mass_mₑ": 5.1, "effective_density_of_valence_states_at_300_K_per_cm3": 2.9e+20, "valence_top_at": "Γ", "distance_to_the_next_valence_band_eV": 0.18}, "ground_state": {"method": "r²SCAN", "program": "dft", "energy_above_hull_meV_per_atom": 0, "magnetic_order": "none"}, "notes_on_the_results": {"notes": ["Electrons, whose edge lies at the zone-boundary point k = (0.5, 0, −0.5): 13.6 mₑ along b, 150 at 7° from c and 310 at 7° from the normal to the bc plane, with a harmonic mean of 36.0. Their density-of-states mass, with all bands and valleys, is 22.1 mₑ. At the edge's own wavevector, the next band lies 0.17 eV higher. Among the states within 0.1 eV of the edge, that vertical distance falls to about 0.04 eV.", "HSE06 puts the conduction bottom at zone-boundary point k = (0, 0.5, 0.5), so the electrons' masses may differ from these.", "The conduction band may be cerium's 4f, which r²SCAN misplaces."], "on_the_method": {"known_error": "We have no test on bands as narrow as its electrons', whose masses depend strongly on the functional, and whose real carriers often hop as small polarons."}}, "run_times": {"this_property": ["r²SCAN single point with band energies, 2 runs (8 atoms, 60 k-points): 13 s (bands at 1 k-point) and 17 s (bands at 100 k-points) on 4 vCPUs (Intel Xeon).", "r²SCAN single point with band energies, 4 runs (8 atoms, 60 k-points): from 6 s (bands at 298 k-points) to 9 s (bands at 320 k-points) on 16 vCPUs, summing to 30 s.", "BoltzTraP2, band interpolation and Boltzmann transport (8 atoms, 8 bands, 616 irreducible k-points): 10 s on 4 vCPUs (Intel Xeon).", "Together these used 11 vCPU-minutes."]}}